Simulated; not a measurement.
{"formula": "La2Ti2SiO9", "space_group": "C2/m", "property": "point defect", "of": {"defect": "Fe on Ti's site", "site": ["Ti", "4g", 0, 0.2412, 0]}, "method": {"name": "r²SCAN supercell at one k-point, searched from several starting structures in PBEsol, corrected for its size, and set against HSE06's band edges", "program": "VASP 6.6.1, with our DFT code for the band edges and the permittivity, and pydefect 0.10.1 for the correction", "known_error": "Twenty-nine levels of Ti to Cu, nearly all in tetrahedral semiconductors, were 0.2 eV from measured ones on average, but both in gaps of over 3.5 eV were 0.8 too high; formation energies were 0.5 eV off for Schottky and Frenkel pairs, nearly all in halides, and a like calculation of neutral oxygen vacancies was 0.8 eV off."}, "notes": ["Only the nearest neighbours are listed, so longer bonds may be left out.", "The remaining notes are on the crystal's structure and ground state.", "In a wide-gap oxide of Ti, V, Nb, Ta, Mo or W, the gap in r²SCAN is typically 0 to 15% below the measured edge of absorption, by our tests."], "caution": "Some of these results are doubtful; see the notes after them.", "structure": {"cell": {"a": 17.025, "b": 5.744, "c": 7.66, "beta": 111.09}, "sites": [["La", "4i", 0.1057, 0, 0.6947], ["La", "4i", 0.2114, 0, 0.3042], ["Ti", "4g", 0, 0.2412, 0], ["Ti", "4i", 0.4187, 0, 0.5523], ["Si", "4i", 0.3382, 0, 0.0208], ["O", "4h", 0, 0.2783, 0.5], ["O", "4i", 0.0242, 0, 0.1779], ["O", "4i", 0.2451, 0, 0.8695], ["O", "4i", 0.3463, 0, 0.2368], ["O", "4i", 0.4726, 0, 0.814], ["O", "8j", 0.1169, 0.2576, 0.0126], ["O", "8j", 0.1605, 0.2604, 0.4819]], "relaxed_in": "r²SCAN", "starting_structure": "a measured one from the Crystallography Open Database"}, "values": {"stable_charges": null, "transition_levels": null, "formation_energy_with_fermi_level_at_valence_band_top_eV": null, "formation_energy_with_fermi_level_in_mid_gap_eV": null}, "ground_state": {"method": "r²SCAN", "program": "our DFT code", "energy_above_hull_meV_per_atom": 0, "magnetic_order": "none"}, "notes_on_the_results": {"notes": ["Charges from +4 to −4 were calculated, in a supercell of 84 atoms whose images lie 9.6 Å apart. There, at one mean-value k-point, away from Γ, VASP relaxed 47 defect structures with PBEsol, and then, with r²SCAN, the best at each charge that the defect held. A relaxation stops, often at its first step in the second functional, once it is predicted to gain under 4 meV more in the first or 8 meV in the second, and that gain is counted. One that runs out of steps may have up to 50 meV left. The size correction (after Kumagai and Oba) uses a static permittivity of 26 to 40 by axis. Of two sites it is on the one that is lowest at a charge of −2, by 1.39 eV in PBEsol. Its other charges were started only there, and on another site its levels may differ.", "The band edges are HSE06's, by our DFT code, 4.3 eV apart. Aligned by the mean electrostatic potential, HSE06's valence-band top lies 0.67 eV below r²SCAN's, and its conduction-band bottom 0.51 eV above r²SCAN's, whose gap is 3.07 eV with the supercell's settings. Unless it is said below, a deep level stays put while those edges move, so its depth changes by that edge's shift.", "The defect's levels aren't settled, since at a charge of −4 a run didn't finish or didn't settle.", "The study goes on without counting those runs of the defect, so none of the numbers below is settled. That leaves no calculated state at a charge of −4, though one there may be stable. It may lie far lower, so any formation energy below may be far too high, and any charge beyond those that were calculated is a guess. As the Fermi level rises through the gap, the defect's charge goes from +1 to 0, then −1, then −2. (+1/0) lies 1.61 eV above the valence-band top and 2.65 eV below the conduction-band bottom. (0/−1) lies 1.93 eV above the valence-band top and 2.32 eV below the conduction-band bottom. (−1/−2) lies 3.39 eV above the valence-band top and 0.86 eV below the conduction-band bottom.", "At a charge of −2, with four unpaired electrons and 85% of the atoms' spin on one Fe, it has 6 O at 2.02 to 2.08 Å, where Ti had 6 O at 1.88 to 1.99 Å. At a charge of −1, with five unpaired electrons and 84% of the atoms' spin on one Fe, it has 6 O at 1.97 to 2.02 Å, where Ti had 6 O at 1.88 to 1.99 Å. At a charge of 0, with four unpaired electrons and 86% of the atoms' spin on one Fe, it has 6 O at 1.83 to 2.06 Å, where Ti had 6 O at 1.88 to 1.99 Å. At a charge of +1, with three unpaired electrons and 86% of the atoms' spin on one Fe, it has 6 O at 1.81 to 1.87 Å, where Ti had 6 O at 1.88 to 1.99 Å.", "Formation energy, not settled: 0.49 eV with the Fermi level in mid-gap (−0.92 eV at the valence-band top and −2.50 eV at the conduction-band bottom), under the conditions of growth that favour the defect most, with chemical potentials, counted from the elements at 0 K, of −2.57 eV for Fe and −7.92 eV for Ti, in equilibrium with O₂ gas at 1000 K and 1 bar, solid La₂Si₂O₇ from the Materials Project, solid Fe₂O₃ from the Materials Project and solid La₂Ti₂O₇ from the Materials Project. Where the energy is below zero, the defect would form until it had moved the Fermi level.", "At a charge of 0 the defect can capture an electron from the conduction-band bottom, which frees 2.32 eV. Its luminescence isn't settled, since its levels aren't, so these numbers are only for information. The atoms then move, by 1.9 amu^½ Å in mass-weighted distance, and give 1.23 eV to phonons, so the emission peaks at 1.10 eV. Of that relaxation, 0.35 eV is the correction for the cell's size, mostly for the ions' polarisation beyond it. The motion and its forces are only those within the cell. By the forces that set off that motion, the phonons' mean energy is 78 meV, and so the Huang–Rhys factor is 16. That makes the band 0.73 eV wide at half its height in the cold, and 0.76 eV at 300 K. The two states' parabolas cross 0.24 eV up, which is the classical barrier to capture without light. Any error in HSE06's gap passes into these energies.", "At a charge of 0, −3 and −4 at least one starting structure didn't settle, or rearranged the whole cell, and is left out. Where Fe has a partly filled d or f shell, its levels are less sure, since r²SCAN misplaces such a shell. The spin isn't settled, since with two unpaired electrons the charge of 0 lies only about 0.03 eV higher than with four. At a charge of +2 a state with four unpaired electrons lay lowest in PBEsol, but had some of its charge in a band. So the one that was kept, with no unpaired electrons, may be an excited state, and that charge more stable than it seems. At a charge of +4 a state with two unpaired electrons lay lowest in PBEsol, but had some of its charge in a band. So the one that was kept, with no unpaired electrons, may be an excited state, and that charge more stable than it seems. At a charge of −3 a state with one unpaired electron lay lowest in PBEsol, but had some of its charge in a band. So the one that was kept, with three unpaired electrons, may be an excited state, and that charge more stable than it seems."]}, "run_times": {"this_property": ["Our DFT code, r²SCAN single point (28 atoms, 36 k-points): 7 s on 16 vCPUs (AMD EPYC).", "Our DFT code, HSE06 single point with band energies (28 atoms, 16 k-points, bands at 2 k-points): 2.2 min on 16 vCPUs (AMD EPYC).", "Our DFT code, r²SCAN single point with band energies (28 atoms, 60 k-points, bands at 4 k-points): 20 s on 4 vCPUs (AMD EPYC 9R45).", "Our DFT code, r²SCAN DFPT Γ-point phonons, permittivity and Born charges with their ground state (28 atoms, 36 k-points, further k-points of its own for the field's response): 93 s on 16 vCPUs (AMD EPYC).", "pydefect, finite-size charge corrections, 53 runs: 2 to 4 s each on 4 vCPUs (Intel Xeon), summing to 1.9 min.", "Its runs, timed or not, include those on the perfect crystal, and any on an element, but not those behind its hull of competing phases."]}}